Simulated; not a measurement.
{"conductor": "Cu (fcc)", "fault": "intrinsic stacking fault on (1 1 1), with the vector 1/6[1 1 -2]", "series": ["Planar faults in Cu (fcc)", "The intrinsic stacking fault on (1 1 1), with the vector 1/6[1 1 -2], in fcc conductors"], "method_of_the_energies": "Plane-wave PAW DFT in our DFT code, at 0 K, without vibrations or spin–orbit coupling. The periodic cell has 18 atoms, and two faults about 19 Å apart, which an inversion makes alike. r²SCAN relaxed its atoms (to 0.015 eV/Å, on a coarser mesh, and without the program's test for saddles) and its third vector. The energies are single points on a mesh of 2,168 k-points in the whole zone, in 2 layers along the normal, with a Gaussian smearing of 0.15 eV extrapolated to none, and with the search for lower electronic states on. Those in PBEsol and RPBE are on r²SCAN's structures, scaled evenly to each method's own bulk volume. The plane waves fade out smoothly around 450 eV in r²SCAN, 450 eV in PBEsol and 450 eV in RPBE. The fault's energy is the excess over the perfect crystal, on the same k-points in the plane, so that much of their error cancels.", "method_of_the_resistance": "Landauer transmission at zero bias between two semi-infinite perfect crystals, from plane-wave PAW DFT in our DFT code, in r²SCAN, PBEsol and LAK (the meta-GGA of Lebeda, Aschebrock and Kümmel), all on one structure. The junction's potential comes from a slab of 24 atoms, with about 15 Å or more of each crystal, k-points that span 38 Å or more, a Gaussian smearing of 0.1 eV and no search for lower electronic states. The program then solved that slab again with Fermi–Dirac occupations at 300 K, on k-points that it chose for an error of 2% in the resistance (2500 inequivalent ones in r²SCAN, where the table of runs counts the first run's). Each crystal's potential comes from a bulk run of its own. The plane waves fade out smoothly around 450 eV in r²SCAN, 360 eV in PBEsol and 570 eV in LAK. The conductance per area, G, is averaged over the electrons' energies at 300 K, with the atoms at rest, and is summed over 2,056 inequivalent k-points in r²SCAN, which the program refined. With G₁ and G₂ the perfect crystals' ballistic conductances, the specific resistance is 1/G − (1/G₁ + 1/G₂)/2, a formula that takes the arriving electrons' directions to be randomised. 1 fΩ m² is 10⁻¹⁵ Ω m². The junction is one fault of the periodic cell, cut midway to the next on each side, and not relaxed again.", "structure_found_by": "The crystal above a plane was moved by the vector. r²SCAN relaxed that from a shaken start, in its smallest repeat. So it's the sharp fault, with no search for a wider or rebuilt one.", "tests": "For four faults in Cu, Ru and NiAl, a cell about 1.5 times as long, on finer meshes, changed the energy by under 1% and the resistance by under 3%. On 15 ordered grain boundaries in 11 conductors, 25 Å of each crystal in the slab changed the resistance by at most 0.5%. As a second code, SIESTA with TBtrans repeated 21 of our smaller general boundaries and faults in PBEsol, on the same structures and by the same formula. Of those, 9 had guests, and all were drawn at random. Our DFT code's whole resistance differed from SIESTA's by a median 0.9%, and by at most 19%.", "lab_check": "This method missed its lab check. Aluminium's coherent twin resisted 9 times as much as in its one measurement, in each of two programs. Stacking faults in Al and Au differed from uncertain measurements by a factor of 1.5 on average. These energies haven't been compared with measurements.", "geometry": {"r²SCAN_lattice_constants_A": [3.576, 3.576, 3.576], "further_slide_as_it_relaxed_A": 0.0}, "energy_J_m2": {"r²SCAN": 0.051, "PBEsol": 0.048, "RPBE": 0.039}, "resistance": {"r²SCAN": {"specific_resistance_fOhm_m2": 0.0536, "conductance_per_fOhm_m2": 1.054, "perfect_crystal's_ballistic_conductance_per_fOhm_m2": 1.12, "percent_of_channels_reflected": 5.65, "program's_estimate_of_the_k_sum's_error_in_the_conductance_percent": 0.6}, "PBEsol": {"specific_resistance_fOhm_m2": 0.0557, "conductance_per_fOhm_m2": 1.051, "perfect_crystal's_ballistic_conductance_per_fOhm_m2": 1.12, "percent_of_channels_reflected": 5.86, "program's_estimate_of_the_k_sum's_error_in_the_conductance_percent": 0.7}, "LAK": {"specific_resistance_fOhm_m2": 0.0543, "conductance_per_fOhm_m2": 1.054, "perfect_crystal's_ballistic_conductance_per_fOhm_m2": 1.12, "percent_of_channels_reflected": 5.72, "program's_estimate_of_the_k_sum's_error_in_the_conductance_percent": 0.7}}, "its_range_across_methods_as_percent_of_their_mean": 4.0, "resistivity_that_one_such_fault_across_a_line_every_10_nm_would_add_uOhm_cm": {"r²SCAN": 0.536, "PBEsol": 0.557, "LAK": 0.543}, "the_fault": {"about": "In r²SCAN, against the perfect crystal with as many atoms. An atom is disturbed if its dozen or so nearest neighbours lie, as a root mean square, over 0.25 Å from their places on either side.", "repeat's_area_A2": 5.5, "excess_volume_A3_per_A2": 0.01, "disturbed_atoms_per_nm2": 36.1, "thickness_of_their_layer_A": 2.1, "change_in_pairs_within_3.05_A_per_nm2": {"Cu–Cu": 0.0}, "shortest_distances_A": {"Cu–Cu": {"here": 2.53, "in_the_bulk": 2.53}}, "roomiest_hole's_distance_to_its_atoms_A": {"here": 1.79, "in_the_bulk": 1.79}}, "structure": {"repeat_in_the_plane_A": [[2.5284, 0.0, 0.0], [1.2642, 2.1896, 0.0]], "lower_crystal": {"fills_the_heights_below_A": -1.032, "vectors_A": [[-1.2642, -2.1896, 0.0], [1.2642, -2.1896, 0.0], [0.0, -1.4597, 2.0644]], "atoms_A": [["Cu", 0.0, 0.0, 0.0]]}, "atoms_between_A": [["Cu", 0.0, 0.0, 0.0], ["Cu", 1.266, 0.729, 2.064], ["Cu", 2.532, 1.459, 4.128], ["Cu", 0.006, 0.0, 6.191], ["Cu", 1.273, 0.732, 8.258], ["Cu", 0.011, 0.001, 10.332], ["Cu", 1.277, 0.734, 12.399], ["Cu", 2.544, 1.466, 14.462], ["Cu", 0.018, 0.008, 16.527], ["Cu", 1.285, 0.739, 18.591]], "upper_crystal": {"fills_the_heights_above_A": 19.623, "vectors_A": [[-1.2642, -2.1896, 0.0], [1.2642, -2.1896, 0.0], [0.0, -1.4597, 2.0644]], "atoms_A": [["Cu", 1.285, 0.739, 18.591]]}}, "run_times": ["r²SCAN relaxation of the bulk, in our DFT code (1 atoms): 6 s on 16 vCPUs (AMD EPYC).", "r²SCAN relaxation of the faulted cell, in our DFT code (18 atoms): 26 s on 16 vCPUs (AMD EPYC).", "r²SCAN single points of the grains' perfect crystals, in our DFT code, 2 runs (1 atoms): 11 to 17 s each on one H200.", "r²SCAN single point of the bicrystal, in our DFT code (18 atoms): 217 s on 16 vCPUs (AMD EPYC).", "PBEsol relaxation of the bulk, in our DFT code (1 atoms): 6 s on 16 vCPUs (AMD EPYC).", "PBEsol single point of the bicrystal, in our DFT code (18 atoms): 155 s on 16 vCPUs (AMD EPYC).", "PBEsol single points of the grains' perfect crystals, in our DFT code (1 atoms): 17 s on one H200.", "RPBE relaxation of the bulk, in our DFT code (1 atoms): 6 s on 16 vCPUs (AMD EPYC).", "RPBE single point of the bicrystal, in our DFT code (18 atoms): 166 s on 16 vCPUs (AMD EPYC).", "RPBE single points of the grains' perfect crystals, in our DFT code (1 atoms): 16 s on one H200.", "r²SCAN transmission in our DFT code (24 atoms): 71 s on one H200.", "PBEsol transmission in our DFT code (24 atoms): 62 s on one H200.", "LAK transmission in our DFT code (24 atoms): 101 s on one H200."]}